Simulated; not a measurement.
{"formula": "TiV2Cl6", "space_group": "C2/m", "property": "refractive index and optical absorption", "method": {"name": "r²SCAN+U+rVV10 by independent particles, moved to HSE06's gap, without excitons, local fields, phonons or spin–orbit coupling", "program": "dft", "known_error": "We have no test on magnets, and in our tests on 54 other crystals with direct gaps over 1.2 eV, it missed the refractive index measured below the gap by 3% on average."}, "notes": ["In a magnet one shift for all transitions is crude, and those within an ion's own shell, which colour many such crystals, are missing. Local fields would lower the index and the absorption most for light polarised perpendicular to its layers. In our tests on four layered semiconductors, that index less the one within the layers was 0.2 to 0.6 too high, so a large birefringence may be half the real one, and a small one many times too small or of the wrong sign.", "The onsets share the error of HSE06's gap. In our tests on 44 magnetic insulators of 3d metals, HSE06 missed the measured gap, mostly an edge of absorption, by 0.7 eV on average, and was usually too wide.", "The remaining notes are on the crystal's structure and ground state.", "In our tests on five chlorides and bromides, the gap in r²SCAN with a U was up to 1.5 eV too narrow.", "r²SCAN+U+rVV10 can choose the wrong magnetic order, or give one to a crystal that really has none."], "values": {"refractive_index_at_long_wavelengths": 1.9, "electronic_permittivity": 3.63, "refractive_index_at_589_nm": 1.96, "refractive_index_at_589_nm_by_polarisation": {"at 27° from a": 1.87, "at 42° from c": 1.98, "along b": 2.02}, "birefringence_at_long_wavelengths": 0.108, "birefringence_at_589_nm": 0.152, "abbe_number": 17, "onset_of_direct_absorption_at_1_per_μm_eV": 2.86, "onset_above_band_gap_eV": 0.12, "onset_of_direct_absorption_at_10_per_μm_eV": 2.88, "direct_absorption_at_589_nm_per_μm": 0, "efficiency_of_an_ideal_solar_cell_0.5_μm_thick_by_direct_absorption_percent": 4.2}, "structure": {"cell": {"a": 13.106, "b": 3.655, "c": 8.557, "beta": 104.95}, "sites": [["Ti", "2a", 0, 0, 0], ["V", "4i", 0.3324, 0, 0.6645], ["Cl", "4i", 0.0343, 0, 0.308], ["Cl", "4i", 0.3015, 0, 0.3646], ["Cl", "4i", 0.361, 0, 0.9643]], "relaxed_in": "r²SCAN+U+rVV10 (U = 1.4 eV on Ti and 1 eV on V)", "starting_structure": "a calculated one from the Alexandria database"}, "ground_state": {"method": "r²SCAN+U+rVV10", "program": "dft", "energy_above_hull_meV_per_atom": 1, "magnetic_order": "antiferromagnetic"}, "notes_on_the_results": {"notes": ["Every transition is moved up by 0.59 eV, which makes the least direct gap 2.86 eV, as in HSE06. The band gap in HSE06 is 2.73 eV, and without phonons nothing is absorbed between the two.", "The transition across r²SCAN+U+rVV10's least direct gap is weak: its Kane energy 2|p|²/m is 0.13 eV, as a mean over polarisations. No transition at that point up to 3.0 eV higher has a mean Kane energy of 1 eV. But absorption is strong just above that gap, so the transition across the least direct gap doesn't describe the edge.", "Some polarisation reaches 1 per μm at 2.86 eV, and at 4.00 eV all of them do, a spread of 1.14 eV. The first polarisation lies along b and the last along c, 90° apart. In between, the strongest absorption falls back to 0.13 per μm, at 3.27 eV.", "Up to 10 eV, the mean ε₂, smoothed by 0.1 eV, has peaks of 0.99 at 4.6 eV, 0.82 at 5.4 eV and 5.6 at 8.2 eV.", "Sunlight (AM1.5G) offers 3.7 mA/cm² above the band gap of 2.73 eV, of which a film 500 nm thick on a mirror, with no reflection at its front, absorbs 1.9 by direct transitions. With only the radiative loss of a perfect absorber with that gap, a film's efficiency would be 4.2%."]}, "run_times": {"this_property": ["HSE06 single point with band energies (18 atoms, 24 k-points, bands at 4 k-points, spin-polarised): 84 s on 16 vCPUs (Intel Xeon).", "r²SCAN+U+rVV10 single point with independent-particle optics (18 atoms, 108 k-points, 54-point k-mesh for the optics, 185 bands, k·p interpolation between the k-points, spin-polarised): 75 s on 16 vCPUs (Intel Xeon).", "r²SCAN+U+rVV10 single point with independent-particle optics (18 atoms, 108 k-points, 1 k-point for the optics, 60 empty bands, spin-polarised): 54 s on 16 vCPUs (Intel Xeon).", "Together these used 57 vCPU-minutes."]}}